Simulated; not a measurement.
{"formula": "Y6AgGe2", "space_group": "P-62m", "property": "magnetic ground state among collinear orders", "method": {"name": "r²SCAN", "program": "dft", "known_error": "On metals with no moment on V to Ni or in an f shell in our tests, it told rightly whether a magnet has a net moment or is an antiferromagnet in 4 of 7, gave moments to 7 of 18 that have no magnetic order, and made weak magnets' moments several times too large. Its competing phases and elements may have used any of our builds. Put on one zero, their energies agreed within 0.13 meV per atom in nine of ten, but about one magnetic run in fifty ended in another state."}, "notes": ["The moments are spins alone, and a site's is that within a sphere whose radius is about 0.4 of its atom's shortest bond.", "A label such as Y1 counts that element's sites, in the structure's order.", "The polarisation is averaged over about 0.1 eV.", "r²SCAN can give a metal moments that are too large, or that the real one lacks, and can choose the wrong order."], "caution": "Some of these results are doubtful; see the notes after them.", "values": {"magnetic_order": "ferromagnetic", "kind_of_order_is_decided_in_this_method": true, "net_moment_μB_per_formula_unit": 3.72, "magnetisation_T": 0.18, "site_moments_μB": {"Y1": 0.33, "Y2": 0.23, "Ge": -0.06}, "spin_polarisation_at_fermi_level_percent": 68, "list_of_orders": [{"order": "parallel spins", "energy_meV_per_magnetic_atom": 0}, {"order": "spins opposed in none of the Y1–Y2 pairs at 3.39 Å and all at 7.41 Å (0.3 μB on only 1/3 of the Y)", "energy_meV_per_magnetic_atom": 33}, {"order": "parallel spins (0.2 μB on only 3/4 of the Y)", "energy_meV_per_magnetic_atom": 41}, {"order": "parallel spins on Y1 with Y2 opposed (0.2 μB on only 1/6 of the Y)", "energy_meV_per_magnetic_atom": 61}]}, "structure": {"cell": {"a": 8.037, "c": 4.26}, "sites": [["Y", "3f", 0.4068, 0, 0], ["Y", "3g", 0.7351, 0, 0.5], ["Ag", "1a", 0, 0, 0], ["Ge", "2d", "1/3", "2/3", 0.5]], "relaxed_in": "r²SCAN", "starting_structure": "a calculated one from the Open Quantum Materials Database"}, "ground_state": {"method": "r²SCAN", "program": "dft", "energy_above_hull_meV_per_atom": 66}, "notes_on_the_results": {"notes": ["By their coarse meshes of k-points, the list's energies can be several meV off.", "This is the lowest state found from seven collinear starts. The list's distances and energies, per Y, are from rougher runs with fewer k-points, on the structure relaxed from parallel spins. With the two compared states relaxed and with the full k-points, the best other state lies 32 meV per Y higher. The list leaves out the state without moments, which lies at +91."]}}